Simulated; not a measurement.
{"formula": "KRaEuWO6", "space_group": "F-43m", "property": "magnetic ground state among collinear orders", "method": {"name": "r²SCAN", "program": "dft", "known_error": "On compounds whose moments are Eu's in our tests, it told rightly whether a magnet has a net moment or is an antiferromagnet in 40 of 65, gave a net moment to 25 of the 51 antiferromagnets, and gave moments to all 6 that have no magnetic order."}, "notes": ["The moments are spins alone, and a site's is that within a sphere whose radius is about 0.4 of its atom's shortest bond.", "The values with spin–orbit coupling rest on a further run, with no atom moved and the spins started along c. All the others leave it out.", "Nearly all the compounds of Ra from which the hull is built are copies of like elements' compounds, so a missing competing phase is likelier than usual.", "r²SCAN puts Eu's filled 4f levels too high, which narrows the gap of a compound of divalent Eu or closes it, and its volume can be 5% too small. It also binds trivalent Eu too weakly, by about 0.6 eV for each Eu atom beyond its usual error, in our test against measurement.", "Beside the open 4f shell of trivalent Ce, Eu or Yb, the gap in r²SCAN usually opens at the 4f levels, and was 4 to 8 times too narrow in our tests on five oxides."], "caution": "Some of these results are doubtful; see the notes after them.", "values": {"magnetic_order": "ferromagnetic", "kind_of_order_is_decided_in_this_method": false, "net_moment_μB_per_formula_unit": 6.0, "magnetisation_T": 0.46, "site_moments_μB": {"Eu": 5.93}, "with_spin_orbit": {"sizes_of_spin_moments_μB": {"Eu": 5.9}, "net_spin_moment_μB_per_formula_unit": 5.97}, "without_it_on_the_same_k_points": {"sizes_of_spin_moments_μB": {"Eu": 5.93}, "net_spin_moment_μB_per_formula_unit": 6.0}, "list_of_orders_from_another_structure_or_filling": [{"order": "parallel spins", "energy_meV_per_magnetic_atom": 0}, {"order": "spins opposed in 2/3 of the Eu–Eu pairs at 5.98 Å", "energy_meV_per_magnetic_atom": 0.9}, {"order": "spins opposed in 1/3 of the Eu–Eu pairs at 5.98 Å", "energy_meV_per_magnetic_atom": 2.1}, {"order": "spins opposed in all of the Eu–Eu pairs at 5.98 Å", "energy_meV_per_magnetic_atom": 2.2}]}, "structure": {"cell": {"a": 8.468}, "sites": [["K", "4a", 0, 0, 0], ["Ra", "4b", 0.5, 0.5, 0.5], ["Eu", "4c", 0.25, 0.25, 0.25], ["W", "4d", 0.75, 0.75, 0.75], ["O", "24g", 0.5222, 0.25, 0.25]], "relaxed_in": "r²SCAN", "starting_structure": "a guess, made by putting other elements into another crystal's structure, with its cell estimated from like compounds, by learned potentials and a fit to DFT's volumes"}, "ground_state": {"method": "r²SCAN", "program": "dft", "energy_above_hull_meV_per_atom": 1}, "notes_on_the_results": {"notes": ["By their coarse meshes of k-points, the list's energies can be several meV off.", "The runs in the list of orders had another structure, spin state or filling of the orbitals than the ground state, so their energies don't measure the coupling of its spins.", "Its Eu has a moment of about 6 μB, which marks it as trivalent, or nearly so. The real trivalent ion has no moment in its ground state, since its orbital moment, which is left out here, cancels its spin. r²SCAN also puts its one empty majority-spin 4f level at or just above the Fermi level, which closes any real gap or makes it far too narrow.", "The magnetic order is undecided, since the lowest states are too close to rank with confidence. One of them has opposed spins and no net moment, and the values are for another.", "This is the lowest state found from 11 collinear starts. The list's distances and energies, per Eu, are from rougher runs with fewer k-points, on one structure close to the final one. With the two compared states relaxed and with the full k-points, the best other state lies 0.7 meV per Eu higher. In the rougher runs, an opposed order at +2.2 meV per Eu has a gap in r²SCAN that is 0.31 eV wider than parallel spins'.", "Parallel spins gain 262 meV per Eu on leaving the crystal's symmetry, under which the electrons share a degenerate level's orbitals equally. That comes from filling some of those orbitals rather than others, together with the distortion, and mostly from the filling if the atoms hardly move.", "Spin–orbit coupling, which the search of orders leaves out, splits an f shell's levels by itself, so the real crystal may gain nothing by distorting.", "A distortion to a lower symmetry strains the crystal by up to 0.4%, which is averaged out in the structure that is given."]}}